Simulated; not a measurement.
{"property": "XPS core-level shifts at a defect", "host": "rutile TiO₂", "formula": "TiO2", "space_group": "P4_2/mnm", "defect": "Ni on a site of Ti", "symbol": "Ni_Ti(0)", "charge": 0, "series": ["Core-level shifts of the host's atoms around a guest on a site of Ti in rutile TiO₂"], "method": "Every value is calculated by DFT, and not measured, in the plane-wave PAW program VASP 6.6.1. The cell has 144 sites, on a lattice from r²SCAN in our DFT code, with one mean-value k-point, a cutoff of 410 eV, a finer grid for the density than usual and the PAW files Ni, O and Ti_sv. The start is the lowest state of this charge in an earlier search of many sites, shapes and spins, in r²SCAN and HSE06. Its relaxation is in the meta-GGA r²SCAN, as a closed shell. That state's bonds, charges and core levels are used to choose at most three atoms, within 5.5 Å of the defect. On that structure, r²SCAN, the screened hybrid HSE06 and the GGA PBEsol give each one's binding energy as the difference of two total energies (ΔSCF), without and with a whole core hole. Its electron leaves the cell, the valence electrons relax, and the atoms and the other core electrons are held. The hole has no spin, and there is no spin–orbit coupling. Such an energy holds a constant of the PAW file, so only its shift is given, from a reference in the same supercell. Our own code aligns each cell with the perfect one by its far atoms' core levels, and takes out the potential of a charged defect's images, as Kumagai and Oba's point charges (Phys. Rev. B 89, 195205) in the crystal's calculated static permittivity. Bader charges are from critic2, with the smooth valence density summed in the whole density's basins, so they can differ from all-electron ones. The warm-ups start from neutral atoms' density, which in a charged cell draws a harmless warning from VASP's mixer (BRMIX).", "definitions": "A positive shift is to a higher binding energy. It's that between two peaks of one sample, with one Fermi level, in the limit of few defects. A defect that moves the Fermi level also moves all the peaks together, which isn't counted. A charged defect's own potential is counted, with no screening by free carriers or by a nearby defect of the other sign. The initial-state part is from the Kohn–Sham core level in the ground state, and the screening part is the rest, which is negative where the electrons screen the hole better than at the reference. The final state is the one that an SCF with a closed shell reached, and there are no satellites, widths or intensities. Few atoms lie beside a dilute defect, so a shift doesn't show that its peak could be seen. A small v is a vacancy.", "lab_check": "This method missed its lab check, whose mark was a mean miss of 25%. On 36 shifts of a host's atom with one or two known bonds changed, r²SCAN's mean miss was 0.63 eV, or 56% of the measured shifts' mean size (59% in HSE06 and 52% in PBEsol). Of the 34 that were measured at 0.3 eV or more, it gave 33 the right sign and 1 almost no shift, but it gave the smaller shift of Si–H in silicon the wrong sign. All are lines of O, C, Si, Ge or As, so no metal's line was checked, and none was measured at a lone defect in a bulk crystal. They are of the same bond at a surface, at an interface or in a film, where its strain, screening and charge differ. Our shift was too large in 13 of the 14 where our defect was charged (mostly O–H), and too small in 15 of the 22 where it was neutral. On 6 shifts between two forms of a guest, mostly in heavily doped or implanted samples, r²SCAN's mean miss was 2.55 eV (89%), with every sign right. Most of that miss is from two shifts in SiO₂ between forms of opposite charge, which it made about 2.5 times too large.", "known_error": "In our tests in r²SCAN, a cell about twice as large moved 35 shifts at 16 charged defects by a mean 0.02 eV (1.5% of their mean size) and at most 0.08, and 12 shifts at 6 neutral ones by a mean 0.04 eV (6%) and at most 0.15, at a deep defect in silicon. A cutoff of 600 eV with harder PAW files for the light elements moved 20 shifts by a mean 0.01 eV (0.7%). Like atoms' core levels in the perfect cells differ by up to 0.04 eV, and mostly by under 0.01, so a shift of under 0.1 eV means little. Searching 47 defects again, with three times the random moves, found a state that was over 0.1 eV lower at 5 of their 154 stable charges (3%), all in oxides.", "notes": ["In the search for starts, the same atoms had a lower state as another defect, so this one is metastable.", "In the search for starts, another spin was too close to this closed shell to tell which is lower.", "Ni's own line isn't given, as this defect is the reference for Ni's other forms in this crystal."], "lines": [{"line": "O 1s", "atom": "O4", "which": "the O whose bonds the defect changes most, or one of several such, which is on or near a site of its own, 1.9 Å from the nearest part of the defect", "neighbours_in_r²SCAN": "1 Ni at 1.89 Å and 2 Ti at 1.93 to 2.00 Å", "Bader_charge_in_r²SCAN_e": -1.04, "against": "the line of O in the perfect crystal", "note": "With the hole the lowest empty level lies only 0.07 eV in PBEsol above the highest filled one, at this k-point. So some charge may have fallen towards that hole, or another final state may lie close by, and this shift is less sure.", "shift_eV": {"r²SCAN": 0.04, "HSE06": 0.03, "PBEsol": 0.07}, "agreement_between_methods": "The three methods agree that it's within 0.1 eV of zero. They span 0.04 eV.", "parts_in_r²SCAN_eV": {"initial_state": 0.37, "screening": -0.33}, "alignment_and_images_included_in_r²SCAN_eV": -0.05, "reference_sites_in_r²SCAN": [{"neighbours": "3 Ti at 1.95 to 1.98 Å", "Bader_charge_e": -1.17}]}, {"line": "Ti 2p", "atom": "Ti16", "which": "of the Ti at and around the defect, the one with the largest initial-state shift, which is on or near a site of its own, 3.5 Å from the nearest part of the defect", "neighbours_in_r²SCAN": "6 O at 1.93 to 2.00 Å", "Bader_charge_in_r²SCAN_e": 2.34, "against": "the line of Ti in the perfect crystal", "shift_eV": {"r²SCAN": -0.04, "HSE06": -0.04, "PBEsol": -0.04}, "agreement_between_methods": "The three methods agree that it's within 0.1 eV of zero. They span 0.00 eV.", "parts_in_r²SCAN_eV": {"initial_state": -0.03, "screening": -0.01}, "alignment_and_images_included_in_r²SCAN_eV": -0.05, "reference_sites_in_r²SCAN": [{"neighbours": "6 O at 1.95 to 1.98 Å", "Bader_charge_e": 2.35}]}], "structure_in_r²SCAN": {"shape": "One Ni lies on a 6-fold site of Ti, with 6 O at 1.89 to 1.90 Å.", "largest_force_eV_per_Å": 0.03, "nearest_and_most_shifted_atoms": {"columns": "atom, x, y and z (Å from the defect's middle), Bader charge (e), and initial-state shift (eV; O 1s and Ti 2p) from its own site in the perfect crystal, or for one of the defect's own atoms from its reference", "rows": ["Ni1 0.000 0.000 0.000 +1.52 –", "O2 0.882 -0.871 1.426 -1.04 +0.36", "O3 -0.873 0.886 1.423 -1.04 +0.37", "O4 -0.877 0.880 -1.425 -1.04 +0.37", "O5 0.878 -0.880 -1.424 -1.04 +0.37", "O6 -1.339 -1.341 0.004 -1.05 +0.32", "O7 1.345 1.342 -0.006 -1.05 +0.33", "Ti8 0.019 0.018 -2.906 +2.35 +0.00", "Ti9 -0.033 -0.005 2.914 +2.35 +0.00", "Ti10 2.236 2.237 1.469 +2.34 +0.00", "O11 1.403 -3.196 0.004 -1.17 -0.02", "O12 3.203 -1.396 -0.006 -1.17 -0.02", "O13 -3.197 1.410 0.003 -1.17 -0.02", "Ti14 -2.250 -2.247 -1.455 +2.34 -0.01", "O15 -1.397 3.210 -0.005 -1.17 -0.02", "Ti16 2.293 -2.259 1.459 +2.34 -0.03", "O17 -3.183 -3.185 -2.944 -1.18 -0.03", "O18 3.194 3.192 2.939 -1.18 -0.04"]}, "primitive_cell_Å": ["0.0000 0.0000 2.9532", "4.5962 0.0000 0.0000", "0.0000 4.5962 0.0000"], "supercell_matrix": [[3, 0, 2], [-3, 2, 0], [-3, 0, 2]], "nearest_image_Å": 12.8}, "run_times": ["r²SCAN relaxation in VASP, with core levels and a triplet's single point (144 atoms): 1,854 s on 16 vCPUs (AMD EPYC).", "r²SCAN relaxation of the perfect cell in VASP, with core levels (144 atoms): 301 s on 16 vCPUs (AMD EPYC).", "r²SCAN single point in VASP, and its Bader charges in critic2, 2 runs (144 atoms): 515 to 791 s each on 16 vCPUs (AMD EPYC, Intel Xeon).", "r²SCAN single points without a core hole and with each, in VASP, from a semilocal warm-up, 3 runs (144 atoms): 491 to 2,110 s each on 16 vCPUs (AMD EPYC, Intel Xeon).", "HSE06 single point without a core hole, in VASP, from a semilocal warm-up, 2 runs (144 atoms): 1,464 to 3,093 s each on 16 vCPUs (AMD EPYC).", "HSE06 single point with a core hole, in VASP, from a semilocal warm-up, 4 runs (144 atoms): 1,479 to 18,774 s each on 16 vCPUs (AMD EPYC).", "PBEsol single points without a core hole and with each, in VASP, from a semilocal warm-up, 3 runs (144 atoms): 307 to 1,937 s each on 16 vCPUs (AMD EPYC).", "PBEsol single point without a core hole, in VASP, from a semilocal warm-up (144 atoms): 177 s on 16 vCPUs (Intel Xeon)."]}